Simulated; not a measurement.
{"formula": "Fe2Rh4ZnGa", "space_group": "P4/mmm", "property": "surface energy and work function", "of": {"face": "(1 0 1)", "termination": "half a plane of ZnGa, with 2 Rh at 0.86 Å beneath it as cut"}, "method": {"name": "r²SCAN on a slab", "program": "dft", "known_error": "In our r²SCAN tests on four faces of Fe and Ni, work functions were 0.25 to 1.0 eV too low, and Fe's mean surface energy matched measurement; other magnets' are untested."}, "notes": ["The slab was started in the crystal's magnetic order, and no other was tried at the face.", "The surface stress is rough: in our test on one face of a metal, it went from 0.8 to 1.9 N/m with the mesh and the thickness.", "The moments are sizes, for each element's outermost atoms, however deep those lie. Each is within a sphere whose radius is about 0.4 of its atom's shortest bond, so a change in that bond at the face changes the value by that alone.", "The cut leaves half of one plane on each side, and a face that ends in a whole plane can have very different values.", "The cut breaks 19.4 Rh–Rh (2.97 to 3.00 Å), 13.0 Fe–Rh (2.58 to 2.59 Å), 13.0 Rh–Ga (2.58 Å), 13.0 Rh–Zn (2.59 Å), 9.7 Fe–Ga (2.99 Å) and 9.7 Fe–Zn (2.99 Å) bonds per nm², for the two new faces together.", "The slab is bare and stoichiometric. A learned potential (PET-OMat) chose its cut and starting positions, from which r²SCAN relaxed it. A reconstruction may have been missed, and no other thickness was tried.", "The remaining notes are on the crystal's structure and ground state.", "r²SCAN can give a metal moments that are too large, or that the real one lacks, and can choose the wrong order."], "structure": {"cell": {"a": 4.222, "c": 5.973}, "sites": [["Fe", "1a", 0, 0, 0], ["Fe", "1d", 0.5, 0.5, 0.5], ["Rh", "4i", 0, 0.5, 0.2485], ["Zn", "1b", 0, 0, 0.5], ["Ga", "1c", 0.5, 0.5, 0]], "relaxed_in": "r²SCAN", "starting_structure": "a calculated one from the Open Quantum Materials Database", "slab": {"atoms": 48, "thickness_A": 10.3, "surface_cell": {"a": 7.32, "b": 8.44, "gamma": 90.0}}}, "values": {"surface_energy_J_per_m2": 2.57, "work_function_eV": 4.46, "tensile_surface_stress_averaged_over_directions_N_per_m": 2.0, "outer_atoms_move_out_from_slab_middle_A": {"Zn": -0.12, "Ga": -0.18}, "moment_within_spheres_of_topmost_atoms_μB": {"Rh": 0.65, "Fe": 3.38}, "their_moment_within_spheres_in_the_crystal_μB": {"Rh": 0.64, "Fe": 3.42}}, "ground_state": {"method": "r²SCAN", "program": "dft", "energy_above_hull_meV_per_atom": 0, "magnetic_order": "ferromagnetic"}, "notes_on_the_results": {"notes": ["Another cut of this face gives 2.6 J/m², as the mean of its two sides.", "Another cut of this face gives 2.61 J/m², as the mean of its two sides."]}, "run_times": {"this_property": ["The learned potential PET-OMat, first guess at the structure, which DFT may not use (8 atoms): 10 s on 4 vCPUs (Intel Xeon).", "The learned potential PET-OMat, screening and relaxations of candidate slabs, 4 runs (at most 96 atoms): from 21 s (1 face) to 2.2 min (13 faces) on 16 vCPUs, summing to 4.0 min.", "r²SCAN relaxation in a fixed cell, 6 runs (spin-polarised, cell with vacuum): from 24 s (16 atoms, 81 k-points, 4 steps) to 2.2 min (24 atoms, 45 k-points, 5 steps) on 16 vCPUs, summing to 7.5 min.", "r²SCAN single point, 11 runs (spin-polarised): from 9 s (8 atoms, 1,859 k-points) to 3.1 min (48 atoms, 56 k-points, cell with vacuum) on 16 vCPUs, summing to 15 min.", "Together these used 7.0 vCPU-hours.", "These runs were for 6 cuts of its faces together."]}}